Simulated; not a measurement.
{"formula": "Hf3Nb2Ga3", "space_group": "P6_3/mcm", "property": "Bader charges", "method": {"name": "r²SCAN, with Bader's analysis of the density", "program": "our DFT code", "known_error": "In our tests on over 100 crystals, our DFT code's and VASP's mean charges of an element differed by 0.01 e in the median, and by about 0.3 e at most, in perchlorates, where our DFT code's match a calculation with all the electrons."}, "notes": ["A Bader charge is not an oxidation state: in a salt it's usually smaller, and in an alloy it also counts how the atoms share the space.", "Our own script averages the atoms' charges, and gives any maximum of the density on a bond between two like atoms of a non-metal or metalloid to those atoms.", "Electrons between the atoms, as in an electride, count as an atom's unless the density has a maximum there.", "The values leave out spin–orbit coupling."], "values": {"mean_charges_e": {"Hf": 1.14, "Nb": 0.54, "Ga": -1.5}, "mean_basin_volumes_Å3": {"Hf": 17.4, "Nb": 16.5, "Ga": 20.6}}, "structure": {"cell": {"a": 7.9, "c": 5.437}, "sites": [["Hf", "6g", 0.2472, 0, 0.25], ["Nb", "4d", "1/3", "2/3", 0], ["Ga", "6g", 0.6039, 0, 0.25]], "relaxed_in": "r²SCAN", "starting_structure": "a measured one from the Crystallography Open Database"}, "ground_state": {"method": "r²SCAN", "program": "our DFT code", "energy_above_hull_meV_per_atom": 0, "magnetic_order": "none"}, "run_times": {"this_property": ["Our DFT code, r²SCAN single point with Bader charges (16 atoms, 441 k-points): 59 s on 4 vCPUs (AMD EPYC)."]}}